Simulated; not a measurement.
{"formula": "UFe2Ni", "space_group": "P4/mmm", "property": "optical response and colour of a metal", "method": {"name": "r²SCAN", "program": "dft", "known_error": "In our tests on 21 metals, its reflectance near 633 nm missed the measured one by 4 percentage points in the median, but by 19 to 28 in copper, TiN and AuAl₂, and in an earlier test by 38 in VN."}, "notes": ["The spectrum is that of independent particles, without local fields or spin–orbit coupling. The free electrons' damping isn't calculated, but taken as 0.1 eV. The transitions between bands are smeared by 0.1 eV, and their lifetimes, which would smooth peaks and dips, are left out.", "A reflectance is a flat surface's at normal incidence, and the colour is that of its mirror reflection in daylight. They and ε are means over polarisations. The film is free-standing and has that mean ε, and the sunlight is AM1.5G. The sphere is far smaller than the wavelength, and a value for a range is a mean over photon energy. The dip is the lowest clear local minimum from 390 to 750 nm, and its place is only rough.", "These are the figures of the magnetic order that is given, and can change much with that order. The plasma energy and colour can be far off if the moments are false. Correlation, which makes the electrons of a narrow f band heavier, is left out, so the real plasma energies are probably lower. r²SCAN misplaces the f levels of uranium, so the transitions from or to them are unreliable.", "The lowest plasmon is taken as the first energy at which ε₁ rises through zero with an ε₂ under 2, or under 5 if that zero is sharp. The strongest peak of energy loss can lie far higher. Over 8 eV ε₁ often grazes zero, so the plasmon can be many eV wide, and another zero could have counted. Its energy hasn't been tested against measurement.", "The remaining notes are on the crystal's structure and ground state.", "r²SCAN puts the magnetic metals Cr, Fe and Co too low in energy beside many of their compounds, so one that has been made can seem unstable, most of all where that element is among its competing phases.", "A partly filled 5f shell has several states in r²SCAN, and a calculation can end in one that is up to 0.1 eV per atom above the lowest, with another gap and another ranking of the magnetic orders. In our tests, r²SCAN's volumes for metals with moments on uranium ran from 4% too small to 7% too large.", "DFT can miss strong correlation in the 5f bands of uranium, so the real states at the Fermi level may be quite different.", "r²SCAN can give a metal moments that are too large, or that the real one lacks, and can choose the wrong order."], "caution": "The crystal's structure or ground state is in some doubt; see the notes after the results.", "structure": {"cell": {"a": 3.828, "c": 3.715}, "sites": [["U", "1a", 0, 0, 0], ["Fe", "2e", 0, 0.5, 0.5], ["Ni", "1c", 0.5, 0.5, 0]], "relaxed_in": "r²SCAN", "starting_structure": "a calculated one from the Alexandria database"}, "values": {"unscreened_plasma_energy_of_free_electrons_eV": 4.45, "least_unscreened_plasma_energy_over_polarisations_eV": 4.13, "polarisation_of_plasmon_and_onset": "across c", "lowest_plasmon_eV": 12.36, "interband_onset_eV": null, "reflectance_percent": {"450 nm": 51, "550 nm": 56, "633 nm": 59, "650 nm": 60}, "permittivity_at_633_nm": {"ε1": 2.3, "ε2": 31}, "dip_in_reflectance": {"wavelength_nm": 450, "reflectance_percent": 51}, "interband_ε2": {"0.5 eV": 46, "0.75 eV": 36, "1 eV": 38, "1.25 eV": 33, "1.5 eV": 33, "2 eV": 29, "3 eV": 21, "5 eV": 15}, "colour_CIELAB": {"L*": 80, "a*": 1, "b*": 4, "C*": 4}, "sunlight_absorbed_by_an_opaque_piece_percent": 41, "daylight_through_a_10_nm_film_percent": 17, "width_of_hyperbolic_range_eV": 0.0, "absorption_of_a_small_sphere_in_water_um2_per_um3": {"400 to 700 nm": 10, "700 to 1350 nm": 3.8}, "mean_interband_ε2_from_800_to_2500_nm": 37}, "ground_state": {"method": "r²SCAN", "program": "dft", "energy_above_hull_meV_per_atom": 159, "magnetic_order": "ferrimagnetic"}, "notes_on_the_results": {"notes": ["The free electrons' plasma energy is 4.45 eV (4.6 across c and 4.1 along c). The plasmon is given for light polarised across c, where the crystal conducts best. That polarisation's ε₁ first rises through zero at 0.99 eV, but with an ε₂ of 34 that is too damped to count as a plasmon. The lowest zero that is sharp, or has little loss, is the plasmon at 12.36 eV.", "For light polarised across c, the ε₂ of the transitions between bands is already over 1 at 0.3 eV, the lowest energy that is looked at, so no onset is given. A clear window, in which it stays under 1 just above the plasmon, is looked for only where the plasmon lies under 5 eV.", "At 633 nm, by axis, ε is 3.5 + 29i across c and −0.14 + 33i along c. Depending on the polarisation, it reflects 58% across c and 62% along c, a contrast of 4 points.", "The absorption of a small sphere of it in water has no strong, clear peak between 0.5 and 5 eV, but rises to 29 μm² per μm³ by 5 eV. The sphere's plasmon needs ε₁ near −3.5 and a small ε₂.", "From 0.57 eV to 0.98 eV, ε₁ is negative for one polarisation and positive for another, and that is the widest of several such stretches. But to count as hyperbolic it has to be larger in size than ε₂ in both, and no such range is 0.05 eV wide. Within that stretch it comes nearest at 0.69 eV, where ε is −26 + 50i across c and 19 + 35i along c.", "The remaining notes are on the crystal's structure and ground state.", "The ground state's moments on uranium are the spins alone, without the orbital moments that spin–orbit coupling brings. The real moments on uranium, and their order, may be quite different, and in many such metals they vanish."]}, "run_times": {"this_property": ["r²SCAN single point with independent-particle optics (4 atoms, 3,744 k-points, 45 empty bands, k·p interpolation between the k-points, spin-polarised): 31 min on 4 vCPUs (Intel Xeon)."]}}